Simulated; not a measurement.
{"formula": "Ta2O5", "space_group": "C2/m", "property": "dielectric response", "method": {"name": "r²SCAN perturbation theory for the field, and r²SCAN+rVV10 finite displacements for the vibrations, at 0 K", "program": "dft", "known_error": "In our tests against measurements, in r²SCAN, electronic permittivities under 5, in transition metals' compounds, were typically 10% off (4 crystals), and static ones over 40 were from 6 to 130% too high, the largest worst (8, mostly measured at room temperature)."}, "notes": ["The indices and the reflectance, at normal incidence, hold well below the gap and above the vibrations, and the polarisability is by Clausius and Mossotti's relation. A single permittivity is a mean over directions, and the single index and the reflectance follow from the mean electronic permittivity. The principal indices are listed lowest first, and the birefringence is their spread.", "Tensors have x along a and y in the plane of a and b, and a Born tensor is that of the atom at its site's listed position, with a row for each direction of the field. An element's sites are numbered in the structure's order.", "The listed frequencies are harmonic, at Γ and transverse, with each degenerate set given once. Stability away from Γ wasn't calculated.", "The values leave out spin–orbit coupling.", "The remaining notes are on the crystal's structure and ground state.", "The gap in r²SCAN+rVV10 is typically 20 to 30% too narrow, by our tests."], "caution": "The crystal's structure or ground state is in some doubt; see the notes after the results.", "structure": {"cell": {"a": 38.951, "b": 3.83, "c": 3.868, "beta": 90.11}, "sites": [["Ta", "4i", 0.0487, 0, 0.0242], ["Ta", "4i", 0.2847, 0, 0.0279], ["Ta", "4i", 0.382, 0, 0.0299], ["O", "2a", 0, 0, 0], ["O", "4i", 0.0499, 0, 0.5059], ["O", "4i", 0.1049, 0, 0.9948], ["O", "4i", 0.2284, 0, 0.9971], ["O", "4i", 0.2834, 0, 0.51], ["O", "4i", 0.3333, 0, 0.0074], ["O", "4i", 0.3832, 0, 0.5119], ["O", "4i", 0.4383, 0, 0.0009]], "relaxed_in": "r²SCAN+rVV10", "starting_structure": "a calculated one from the Materials Project"}, "values": {"static_permittivity": 43.7, "electronic_permittivity": 4.74, "ionic_permittivity": 38.9, "refractive_index": 2.18, "principal_refractive_indices": [2.07, 2.083, 2.366], "birefringence": 0.296, "reflectance_below_the_gap": 0.137, "electronic_polarisability_Å3_per_formula_unit": 12.7, "static_permittivity_tensor": [[27.6, 0, 2.0], [0, 45.2, 0], [2.0, 0, 58.2]], "electronic_permittivity_tensor": [[4.34, 0, 0.02], [0, 4.28, 0], [0.02, 0, 5.6]], "born_charges_e": [{"site": "Ta1", "mean": 7.59, "tensor": [[6.91, 0, 0.15], [0, 6.7, 0], [0.1, 0, 9.16]]}, {"site": "Ta2", "mean": 7.59, "tensor": [[6.91, 0, -0.15], [0, 6.71, 0], [0, 0, 9.16]]}, {"site": "Ta3", "mean": 7.59, "tensor": [[6.91, 0, 0.14], [0, 6.71, 0], [0.07, 0, 9.15]]}, {"site": "O1", "mean": -2.84, "tensor": [[-6.4, 0, -0.33], [0, -0.79, 0], [-0.24, 0, -1.32]]}, {"site": "O2", "mean": -3.2, "tensor": [[-1.23, 0, -0.1], [0, -1.26, 0], [-0.04, 0, -7.1]]}, {"site": "O3", "mean": -2.97, "tensor": [[-2.47, 0, 0.11], [0, -5.05, 0], [0.06, 0, -1.39]]}, {"site": "O4", "mean": -2.97, "tensor": [[-2.47, 0, -0.11], [0, -5.06, 0], [-0.09, 0, -1.4]]}, {"site": "O5", "mean": -3.2, "tensor": [[-1.23, 0, 0.12], [0, -1.26, 0], [0.05, 0, -7.11]]}, {"site": "O6", "mean": -2.83, "tensor": [[-6.4, 0, -0.01], [0, -0.79, 0], [-0.05, 0, -1.31]]}, {"site": "O7", "mean": -3.2, "tensor": [[-1.23, 0, -0.1], [0, -1.26, 0], [-0.04, 0, -7.1]]}, {"site": "O8", "mean": -2.97, "tensor": [[-2.47, 0, 0.11], [0, -5.05, 0], [0.06, 0, -1.39]]}], "infrared_active_frequencies_cm-1": [22, 39, 51, 88, 97, 116, 129, 161, 180, 192, 205, 210, 220, 222, 255, 268, 280, 302, 321, 375, 487, 537, 537, 553, 571, 587, 595, 687, 868, 1013], "permittivity_that_each_adds": [0.0, 0.07, 0.09, 0.0, 9.06, 0.04, 0.0, 0.0, 6.4, 10.4, 4.14, 3.02, 0.0, 0.0, 0.0, 0.01, 0.09, 0.01, 0.09, 1.59, 0.0, 0.01, 1.55, 0.12, 0.0, 0.01, 1.85, 0.0, 0.37, 0.0], "other_optical_frequencies_cm-1": [22, 39, 51, 54, 88, 108, 116, 129, 161, 182, 201, 217, 221, 224, 255, 265, 275, 280, 282, 302, 487, 502, 537, 553, 564, 572, 591, 687, 687, 1013], "highest_polar_longitudinal_frequency_cm-1": 1016}, "measured": ["Measured on Ta2O5 (phase not stated): electronic permittivity 4.84 (from refractive index squared).", "Measured on Ta2O5 (phase not stated): electronic permittivity 4.8.", "Measured on Ta2O5 (phase not stated): refractive index 2.28 (at 400 nm).", "Measured on Ta2O5 (phase not stated): refractive index 2.24 (single crystal, at 514.5 nm).", "Measured on Ta2O5 (phase not stated): static permittivity 24 (approximate value).", "Measured on Ta2O5 (phase not stated): static permittivity 27 (293 K).", "Measured on Ta2O5 (phase not stated): static permittivity 25 (bulk material)."], "ground_state": {"method": "r²SCAN+rVV10", "program": "dft", "energy_above_hull_meV_per_atom": 34, "magnetic_order": "none"}, "notes_on_the_results": {"notes": ["Of the 38.9 that the ions add to the mean permittivity, 10.4 comes from the vibration at 192 cm⁻¹ (kinetic energy 69% O and 31% Ta), 9.06 from that at 97 cm⁻¹ (97% O) and 6.40 from that at 180 cm⁻¹ (87% O and 13% Ta). The polar vibrations' mean frequency, weighted by what each adds and taken over inverse squares, is 153 cm⁻¹.", "The lowest optical vibration's kinetic energy is 77% Ta and 23% O, and the highest one's 96% O.", "The structure's symmetry forbids piezoelectricity.", "The remaining notes are on the crystal's structure and ground state.", "The crystal's relaxation began in space group C2 with 21 atoms in the primitive cell, and ended within 0.03 Å of the higher symmetry of space group C2/m.", "The crystal's strongest bonds, judged by their lengths, formed layers before its relaxation, and now form a three-dimensional network.", "The crystal lies 34 meV per atom above another structure of this formula, one built by analogy with a form of Nb₂O₅, in space group C2/c."]}, "run_times": {"this_property": ["r²SCAN+rVV10 finite-difference Γ-point phonons with their ground state (21 atoms, 49 k-points): 2.7 min on 16 vCPUs (AMD EPYC).", "r²SCAN DFPT permittivity and Born charges with their ground state (21 atoms, 49 k-points, further k-points of its own for the field's response): 20 s on 16 vCPUs (AMD EPYC).", "Together these used 49 vCPU-minutes."]}}